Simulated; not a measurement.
{"formula": "TiW", "space_group": "Amm2", "property": "phonon-limited electrical resistivity", "method": {"name": "Harmonic phonons and their coupling to the electrons by linear response in r²SCAN, without spin–orbit coupling, and then the Boltzmann equation, whose result our own script scales to the converged plasma energy", "program": "dft", "known_error": "In our tests it gave 0.35 to 1.6 times the measured resistivities of 37 compounds, and typically 0.85 times."}, "notes": ["Its metals are perfectly ordered here, and a real alloy of them may not be. The resistivity is the ordered model's. Scattering by disorder is left out, and can far outweigh the phonons', so the disordered alloy's may be many times higher.", "The mesh of phonons stands for a supercell 11 Å wide. The electrons' smearing of 0.4 eV, with which the phonons were calculated, can hide a weak charge-density wave. For the sums over the Fermi surface, the phonons and their coupling were interpolated onto a much denser mesh.", "The resistivity that is given without an axis is the inverse of the conductivity's mean over directions, the mean free path is a mean too, and the plasma energy a root mean square.", "Spin–orbit coupling is left out, which may matter with W.", "In our tests on 20 superconductors, λ in r²SCAN was typically 1.5 times the value inferred from experiment."], "caution": "Some of these results are doubtful; see the notes after them.", "structure": {"cell": {"a": 4.477, "b": 6.385, "c": 8.997}, "sites": [["Ti", "2a", 0, 0, 0], ["Ti", "2b", 0.5, 0, 0.2334], ["Ti", "4d", 0, 0.2336, 0.7402], ["W", "2a", 0, 0, 0.4856], ["W", "2b", 0.5, 0, 0.7443], ["W", "4e", 0.5, 0.2465, 0.4894]], "relaxed_in": "r²SCAN", "starting_structure": "a calculated one from the Open Quantum Materials Database"}, "values": {"resistivity_300K_microohm_cm": 28, "resistivity_by_axis_300K_microohm_cm": {"a": 34, "b": 22, "c": 31}, "resistivity_rise_300K_percent_per_K": 0.37, "resistivity_77K_microohm_cm": 3.9, "resistivity_of_8nm_wire_along_best_of_three_axes_300K_microohm_cm": 30, "current_weighted_mean_free_path_300K_nm": 4.3, "drude_lifetime_300K_fs": 8.6, "electronic_thermal_conductivity_by_wiedemann_franz_300K_W_per_m_K": 26, "plasma_energy_eV": 4.5, "plasma_energy_by_axis_eV": {"a": 4.1, "b": 5.1, "c": 4.3}, "root_mean_square_fermi_speed_1e6_m_per_s": 0.38, "states_of_both_spins_at_fermi_level_per_eV_per_atom": 0.9, "electron_phonon_coupling_lambda": 0.52, "transport_electron_phonon_coupling": 0.49, "phonon_energy_below_which_half_of_the_transport_coupling_lies_meV": 19, "phonon_energy_below_which_half_of_the_resistivity_at_77K_lies_meV": 16}, "ground_state": {"method": "r²SCAN", "program": "dft", "energy_above_hull_meV_per_atom": 45, "magnetic_order": "none"}, "notes_on_the_results": {"notes": ["The density of states is averaged over much less than 0.1 eV, and a mean over that range differs from it.", "In μΩ cm, the resistivity is 1207 times the transport coupling, λ_tr, over the square of the plasma energy in eV, times 0.95 for how fully 300 K excites the phonons, and times 1.02 for the rest: the current favours the states that scatter least, and the bands change within kT of the Fermi level. The rise with temperature and the value at 77 K are by Ziman's formula, which at 77 K lay 10 to 80% above the full Boltzmann equation in our tests.", "The wire is a square one along b, the best of three directions at right angles, whose walls scatter every electron diffusely. Wires in other directions may differ: in our two tests on cubic metals, they gave up to 7% more in NiAl, and about twice as much in ReO₃.", "The mean free path isn't scaled to the converged plasma energy, and its convergence with the mesh for the Fermi surface wasn't checked. With an eighth of the points on the mesh for the Fermi surface, the resistivity comes out within 1%, and the wire's differs by under 1%. The full mesh's density of states is within 3% of the converged one. The phonons' own mesh wasn't refined. At q = (0.5, 0, 0), q = (0.5, 0, 1) and q = (0.5, 0.5, 0.5) in the reciprocal axes of the cell that is given, where a distortion would double the primitive cell, the phonons are merely interpolated, so an instability there could be missed."]}, "run_times": {"this_property": ["r²SCAN single point, 2 runs (8 atoms): 10 s (72 k-points) and 44 s (672 k-points) on 4 vCPUs (Intel Xeon).", "r²SCAN relaxation (8 atoms, 288 k-points, 5 steps): 7 s on 16 vCPUs (AMD EPYC).", "r²SCAN DFPT electron–phonon coupling with its ground state, Boltzmann resistivity and Eliashberg equations (8 atoms, 324 k-points, 12-point q-mesh, 6,144-point fine k- and q-mesh): 16 min on 60 vCPUs (Intel Xeon).", "Together these used 16 vCPU-hours."]}}